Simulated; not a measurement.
{"formula": "Sc4Ni2CuZn", "space_group": "R-3m", "property": "Bader charges", "method": {"name": "r²SCAN, with Bader's analysis of the density", "program": "our DFT code", "known_error": "In our tests on over 100 crystals, our DFT code's and VASP's mean charges of an element differed by 0.01 e in the median, and by about 0.3 e at most, in perchlorates, where our DFT code's match a calculation with all the electrons."}, "notes": ["A Bader charge is not an oxidation state: in a salt it's usually smaller, and in an alloy it also counts how the atoms share the space.", "Our own script averages the atoms' charges, and gives any maximum of the density on a bond between two like atoms of a non-metal or metalloid to those atoms.", "Electrons between the atoms, as in an electride, count as an atom's unless the density has a maximum there."], "structure": {"cell": {"a": 4.543, "c": 22.278}, "sites": [["Sc", "6c", 0, 0, 0.1229], ["Sc", "6c", 0, 0, 0.3731], ["Ni", "6c", 0, 0, 0.2477], ["Cu", "3a", 0, 0, 0], ["Zn", "3b", 0, 0, 0.5]], "relaxed_in": "r²SCAN", "starting_structure": "a calculated one from the Alexandria database"}, "values": {"mean_charges_e": {"Sc": 1.48, "Ni": -1.65, "Cu": -1.41, "Zn": -1.21}, "mean_basin_volumes_Å3": {"Sc": 11.3, "Ni": 22.4, "Cu": 21.1, "Zn": 21.3}}, "ground_state": {"method": "r²SCAN", "program": "our DFT code", "energy_above_hull_meV_per_atom": 16, "magnetic_order": "none"}, "run_times": {"this_property": ["Our DFT code, r²SCAN single point with Bader charges (8 atoms, 864 k-points): 31 s on 4 vCPUs (AMD EPYC)."]}}